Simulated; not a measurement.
{"formula": "AuAlO2", "space_group": "R-3m", "property": "effective masses", "method": {"name": "r²SCAN without spin–orbit coupling or phonons, as the bare bands' conductivity masses, averaged over each edge's carriers at 300 K", "program": "The DFT code and BoltzTraP2 26.3.1"}, "notes": ["A carrier's mass is the harmonic mean over directions.", "The distance to the next band is the least at one k-point, among the states within 0.1 eV of the edge.", "Spin–orbit coupling on its heavy atoms can change the masses markedly.", "Coordinates of k are in the reciprocal axes of the conventional cell."], "caution": "Some of these results are doubtful; see the notes after them.", "values": {"electron_mass_mₑ": 0.59, "electron_masses_by_direction_mₑ": {"in the ab plane": 1.2, "along c": 0.29}, "electron_density_of_states_mass_mₑ": 0.73, "effective_density_of_conduction_states_at_300_K_per_cm3": 1.6e+19, "conduction_bottom_at": "Γ", "distance_to_the_next_conduction_band_eV": 4.23, "hole_mass_mₑ": 0.55, "hole_masses_by_direction_mₑ": {"in the ab plane": 0.42, "along c": 1.6}, "hole_density_of_states_mass_mₑ": 2.8, "effective_density_of_valence_states_at_300_K_per_cm3": 1.2e+20, "valence_top_at": "zone-boundary point k = (0, 0.5, 1)", "distance_to_the_next_valence_band_eV": 1.41}, "structure": {"cell": {"a": 2.9, "c": 18.336}, "sites": [["Au", "3a", 0, 0, 0], ["Al", "3b", 0, 0, 0.5], ["O", "6c", 0, 0, 0.1153]], "relaxed_in": "r²SCAN", "starting_structure": "a calculated one from the Open Quantum Materials Database"}, "ground_state": {"method": "r²SCAN", "program": "dft", "energy_above_hull_meV_per_atom": 15, "magnetic_order": "none"}, "notes_on_the_results": {"notes": ["The gap of these bands, 0.94 eV, is well under HSE06's with spin–orbit coupling, 1.67, so a light band's mass is probably too light.", "The remaining notes are on the crystal's structure and ground state.", "In our tests on compounds of Rh, Ir, Pd, Pt or Au with oxygen or a halogen, so narrow a gap in r²SCAN was typically 45 to 65% narrower than HSE06's, which may itself be too wide."], "on_the_method": {"known_error": "These bands' gap is far from HSE06's, which our tests don't cover, and a light band's mass can then be off by a factor of two or more."}}, "run_times": {"this_property": ["r²SCAN single point with band energies, 5 runs (4 atoms, 578 k-points): from 6 s (bands at 144 k-points) to 8 s (bands at 259 k-points) on 4 vCPUs (AMD EPYC), summing to 36 s.", "BoltzTraP2, band interpolation and Boltzmann transport (4 atoms, 2 bands, 659 irreducible k-points): 24 s on 4 vCPUs (AMD EPYC).", "Together these used 4.0 vCPU-minutes."]}}